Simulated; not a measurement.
{"molecule": "YH(tBu)2", "what": "The cross section and rate for the ionisation of bis(tert-butyl)hydridoyttrium by electrons, with its polarisability, in the gas", "formula": "C8H19Y", "ligands": {"tBu": "tert-butyl"}, "about": "Each species is calculated as one molecule in vacuum, in its lowest form found. Molecules are chosen to fill series, and some have never been made.", "note": "YH(tBu)2 has 2 further Y–C contacts at a bonding distance (2.69, 2.72 Å) and 2 further Y–H contacts at a bonding distance (2.40, 2.41 Å).", "series": ["The ions of MH(tBu)2, in the gas", "The ions of YHX2, in the gas"], "method": {"structure": "The lowest form found of the neutral, a singlet, from starts that the learned potential OrbMol-v2 proposed. It was relaxed in ωB97X-D3(BJ), in PySCF.", "cross_section": "The binary-encounter-Bethe (BEB) model of Kim and Rudd (Phys. Rev. A 50, 3954), a formula with no fitted constant, on the binding and kinetic energies of Hartree–Fock orbitals from PySCF 2.15.1. Those are in def2-TZVP. The level with the largest share (72%) of the orbital that ωB97X-D3(BJ)'s ion lacks is moved to ωB97M-V's vertical ionisation energy, as is any that lies above that, and the others keep Hartree–Fock's energies, which are often too deep. The rates depend strongly on those levels, so they're rougher than the peak. It's the total over all the ions that a collision gives, but leaves out excitation followed by autoionisation. Orbitals of like energies are listed together. Atoms beyond Ne have that basis uncontracted, and SBKJC core potentials, after Huo and Kim (Chem. Phys. Lett. 319, 576). Ionisation from those cores is left out.", "on_G₀W₀'s_levels": "The same sum, on ωB97X-D3(BJ)'s orbitals in that basis, with their binding energies from PySCF's G₀W₀ (density-fitted, by analytic continuation), and with no level moved. Each estimates a band of the photoelectron spectrum, without spin–orbit coupling, though beyond about 20 eV a real band often breaks up into satellites. Levels that DFT puts deeper than 40 eV only keep DFT's energies, and are marked so. A level's make-up is Löwdin's, in the free atoms' orbitals.", "dipole_and_polarisability": "ωB97M-V without its VV10 term, in PySCF, with all electrons in x2c-TZVPPall and diffuse functions. The polarisability is the electronic part alone, from the dipole in small static fields."}, "checks_against_measurements": ["On 1 measured peak cross section of a transition metal's compound, BEB on Hartree–Fock's levels is off by 0.30 Å² (2.0%), but that is too few to judge. BEB on G₀W₀'s levels is off by 9.7%.", "The rates, and the cross sections away from the peak, aren't checked.", "On 23 measured first photoelectron bands of transition metals' compounds (mostly closed shells), G₀W₀ is off by a mean of 0.25 eV (2.6%) and at most 0.7 eV, which passes the limit of 5% that was set beforehand. Their deeper levels aren't checked.", "On 16 measured polarisabilities (of hydrides, halides, three metallocenes and OsO4), ωB97M-V is off by a mean of 0.31 Å³ (3.6%), which passes the limit of 6% that was set beforehand, as do its trends. It had no case like this one, so this counts as unchecked."], "vertical_ionisation_energy_eV": {"ωB97M-V": 7.33, "PBE0-D3(BJ)": 7.01, "r²SCAN-D4": 6.81, "B2GP-PLYP-D3(BJ)": 7.25}, "Hartree–Fock_orbitals_[binding_eV,kinetic_eV,electrons]": [[8.2, 32.4, 2, "moved to the ionisation energy"], [8.3, 33.0, 2], [9.5, 14.5, 2], [12.7, 34.2, 6], [12.8, 33.9, 2], [14.0, 28.0, 4], [14.4, 26.6, 4], [14.9, 26.3, 4], [16.1, 25.9, 4], [16.5, 24.9, 6], [16.9, 23.0, 2], [19.9, 34.8, 4], [25.1, 34.4, 4], [25.6, 34.4, 4], [28.9, 35.0, 4], [35.1, 35.5, 6], [60.1, 24.3, 2], [305.2, 435.9, 16]], "BEB_cross_section_Å²": {"8 eV": 0.184, "10 eV": 1.21, "12 eV": 2.55, "15 eV": 5.04, "20 eV": 10.9, "30 eV": 19.1, "50 eV": 25.8, "70 eV": 27.0, "100 eV": 26.1, "200 eV": 20.4, "500 eV": 11.8, "1000 eV": 7.13}, "its_peak": {"eV": 71, "Å²": 27.0}, "BEB_rate_coefficient_for_Maxwellian_electrons_m³_per_s": {"kT = 2 eV": {"value": 1.4e-15, "with_the_methods'_highest_and_lowest_ionisation_energies": [1.4e-15, 1.8e-15]}, "kT = 3 eV": {"value": 8.3e-15, "with_the_methods'_highest_and_lowest_ionisation_energies": [8.3e-15, 9.4e-15]}, "kT = 5 eV": {"value": 4.4e-14, "with_the_methods'_highest_and_lowest_ionisation_energies": [4.4e-14, 4.6e-14]}, "kT = 10 eV": {"value": 2e-13, "with_the_methods'_highest_and_lowest_ionisation_energies": [2e-13, 2.1e-13]}}, "on_G₀W₀'s_levels": {"G₀W₀_levels_[binding_eV,kinetic_eV,electrons,make-up]": [[7.5, 33.4, 4, "58% C 2p"], [8.8, 15.1, 2, "65% H 1s"], [11.8, 34.7, 8, "74% C 2p, 22% H 1s"], [13.2, 28.8, 4, "57% C 2p, 41% H 1s"], [13.5, 27.2, 4, "60% C 2p, 36% H 1s"], [13.9, 26.9, 4, "60% C 2p, 36% H 1s"], [15.0, 26.0, 6, "67% C 2p, 27% H 1s"], [15.4, 24.8, 6, "64% C 2p, 30% H 1s"], [17.8, 35.7, 4, "43% C 2p, 27% C 2s"], [22.1, 35.3, 4, "48% C 2s, 33% H 1s"], [22.5, 35.3, 4, "48% C 2s, 34% H 1s"], [24.9, 35.6, 4, "62% C 2s, 21% H 1s"], [31.5, 35.5, 6, "96% Y 4p"], [53.1, 24.4, 2, "96% Y 4s", "DFT's"], [279.3, 435.5, 16, "99% C 1s", "DFT's"]], "BEB_cross_section_Å²": {"8 eV": 0.258, "10 eV": 1.64, "12 eV": 3.16, "15 eV": 6.52, "20 eV": 13.4, "30 eV": 22.6, "50 eV": 29.6, "70 eV": 30.6, "100 eV": 29.3, "200 eV": 22.6, "500 eV": 13.0, "1000 eV": 7.82}, "its_peak": {"eV": 68, "Å²": 30.6}, "BEB_rate_coefficient_for_Maxwellian_electrons_m³_per_s": {"kT = 2 eV": 1.9e-15, "kT = 3 eV": 1.1e-14, "kT = 5 eV": 5.4e-14, "kT = 10 eV": 2.4e-13}, "agreement": "Its first level, at 7.46 eV, is 2% above ωB97M-V's vertical ionisation energy. Its peak is 13% above that on Hartree–Fock's levels, and its rate at kT = 3 eV is 27% above theirs."}, "in_ωB97M-V": {"dipole_moment_D": 2.56, "mean_polarisability_Å³": 22.8}, "atoms_in_ωB97X-D3(BJ)_Å": "Y 0.000 0.000 0.000; H 0.168 1.526 1.324; C 1.384 -1.654 1.965; C 0.781 -2.080 0.628; C -0.678 -2.496 0.832; C 1.586 -3.163 -0.074; H 0.922 -0.726 2.378; H 2.463 -1.442 1.869; H 1.267 -2.413 2.765; H -1.363 -1.644 1.114; H -0.836 -3.199 1.673; H -1.114 -2.956 -0.072; H 1.152 -3.425 -1.054; H 2.622 -2.832 -0.257; H 1.648 -4.102 0.515; C -1.803 0.653 -1.883; C -0.319 0.493 -2.232; C 0.170 1.618 -3.130; C -0.092 -0.894 -2.830; H -2.046 1.676 -1.547; H -2.153 -0.042 -1.065; H -2.495 0.393 -2.707; H 0.023 2.606 -2.663; H 1.248 1.516 -3.341; H -0.348 1.640 -4.112; H -0.727 -1.097 -3.718; H -0.323 -1.713 -2.113; H 0.959 -1.040 -3.133", "run_times": ["ωB97X-D3(BJ) relaxations of a neutral species, with its vibrations, and its single points in four functionals and with spin–orbit coupling, and its ions at that structure, its Hartree–Fock orbitals and its dipole in small fields, in PySCF (28 atoms): 1,160 s on 16 vCPUs (Intel Xeon).", "ωB97X-D3(BJ) single points of a neutral and its cation, with the neutral's Hartree–Fock orbitals and G0W0 levels, in PySCF (28 atoms): 285 s on 16 vCPUs (AMD EPYC)."]}